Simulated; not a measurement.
{"formula": "Sr7Hf(BO3)6", "space_group": "R-3", "property": "relaxed structure and formation energy", "method": {"name": "r²SCAN", "program": "dft", "known_error": "On oxides and halides in our tests, it missed measured formation enthalpies by 0.07 eV per atom and volumes by 1% on average. Its competing phases and elements may have used any of our builds. Put on one zero, their energies agreed within 0.13 meV per atom in nine of ten, but about one magnetic run in fifty ended in another state."}, "notes": ["A learned potential took the relaxation's first steps, and DFT finished it. No distortion of lower symmetry was looked for, except any that an order of spins or orbitals brings, so the crystal may be unstable against one.", "The values with spin–orbit coupling rest on a further run, with no atom moved. All the others leave it out.", "The hull is built from a list of measured and predicted phases of these elements, in the same method. Most of those were relaxed by a learned potential and then loosely by DFT, which in a few left the potential's cell as it was.", "In our tests the cohesive energies of 22 transition metals missed by 0.4 eV per atom on average, and a compound carries its elements' errors in proportion.", "A label such as Sr1 counts that element's sites, in the structure's order.", "Our list of phases has no other structure of this formula, so none was compared.", "The gap in r²SCAN is typically 20 to 30% too narrow, by our tests."], "values": {"formation_energy_eV_per_atom": -3.131, "energy_above_hull_meV_per_atom": 0, "cohesive_energy_eV_per_atom": 6.48, "band_gap_eV": 5.0, "gap_is_direct": false, "least_direct_gap_eV": 5.04, "density_g_per_cm3": 4.48, "volume_Å3_per_atom": 13.26, "magnetic_order": "none", "formation_energy_with_spin_orbit_eV_per_atom": -3.131, "band_gap_with_spin_orbit_eV": 4.99, "least_direct_gap_with_spin_orbit_eV": 5.03, "dimensions_of_bonding": 3, "is_polar": false, "nearest_neighbours_Å": {"B–O": 1.36, "Hf–O": 2.07, "Sr–O": 2.48}, "neighbours": {"Sr1": "6 O at 2.51 Å [SrO₆ octahedron]", "Sr2": "9 O at 2.48 to 3.22 Å [1 more O at 3.76 Å]", "Hf": "6 O at 2.07 Å [HfO₆ octahedron, angles 85 to 95°]", "B": "3 O (2 at 1.36 and 1 at 1.41 Å)", "O1": "1 B at 1.36 Å and 4 Sr (3 at 2.52 to 2.70 and 1 at 3.22 Å)", "O2": "1 B at 1.41 Å, 1 Hf at 2.07 Å (B–O–Hf 141°) and 3 Sr (1 at 2.74, 1 at 2.91 and 1 at 2.92 Å)", "O3": "1 B at 1.36 Å and 3 Sr (1 at 2.48, 1 at 2.51 and 1 at 2.60 Å)"}, "shortest_distances_of_other_pairs_Å": {"Sr–B": 2.99, "Sr–Hf": 3.54, "Sr–Sr": 3.85}, "lowest_mixture_of_other_formulas": [{"formula": "Sr3(BO3)2", "space_group": "R-3c", "share_of_atoms": 0.688, "formation_energy_eV_per_atom": -3.097, "structure_is_from": "the Materials Project"}, {"formula": "SrHf(BO3)2", "space_group": "R-3", "share_of_atoms": 0.312, "formation_energy_eV_per_atom": -3.201, "structure_is_from": "OQMD"}], "energy_above_that_mixture_meV_per_atom": -2}, "structure": {"cell": {"a": 12.497, "c": 9.413}, "sites": [["Sr", "3a", 0, 0, 0], ["Sr", "18f", 0.0406, 0.4628, 0.316], ["Hf", "3b", 0, 0, 0.5], ["B", "18f", 0.0553, 0.1988, 0.2429], ["O", "18f", 0.0067, 0.7428, 0.7992], ["O", "18f", 0.0399, 0.1561, 0.3844], ["O", "18f", 0.0475, 0.8669, 0.1581]], "relaxed_in": "r²SCAN", "before_relaxation": {"source": "a calculated one from the Materials Cloud three-dimensional crystals database, as copied in the data set Massive Atomic Diversity", "space_group": "R-3", "cell": {"a": 12.445, "c": 9.414}, "sites": [["Sr", "3a", 0, 0, 0], ["Sr", "18f", 0.0425, 0.4608, 0.3195], ["Hf", "3b", 0, 0, 0.5], ["B", "18f", 0.0535, 0.1992, 0.243], ["O", "18f", 0.0131, 0.745, 0.7945], ["O", "18f", 0.0425, 0.1563, 0.3843], ["O", "18f", 0.052, 0.8685, 0.1543]]}}, "notes_on_the_results": {"notes": ["Through its 6 O, Sr1 shares corners with 12 Sr (Sr–O–Sr 111 to 130°) and 6 B. Through its 9 O, Sr2 shares faces with 2 Sr and 1 Hf, edges with 5 Sr and 3 B, and corners with 6 Sr and 3 B. Through its 6 O, Hf shares faces with 6 Sr, and corners with 6 B. Through its 3 O, B shares edges with 3 Sr, and corners with 4 Sr and 1 Hf.", "The formation energy is relative to fcc Sr (ferromagnetic in r²SCAN, unlike the real metal; the moments lower that metal by about 8 meV per Sr atom), hcp Hf, α-rhombohedral B and O₂ molecules.", "No moments survive from a start with parallel spins.", "The band gap is indirect, from a point near k = (0, 0.56, 0.17) to Γ. The least direct gap lies at Γ. Here k is in the reciprocal axes of the conventional cell."]}, "run_times": {"relaxation_and_ground_state": ["The learned potential PET-MAD, first guess at the structure, which DFT may not use (32 atoms): 14 s on 4 vCPUs (AMD EPYC).", "r²SCAN single point, 2 runs (32 atoms): 9 s (3×3×3 k-mesh, spin-polarised) and 10 s (100 k-points) on 16 vCPUs (AMD EPYC).", "r²SCAN single point (32 atoms, 3×3×3 k-mesh): 10 s on 4 vCPUs (AMD EPYC).", "r²SCAN relaxation (32 atoms, 3×3×3 k-mesh, 6 steps): 13 s on 16 vCPUs (AMD EPYC).", "r²SCAN single point with band energies, 2 runs (32 atoms, 3×3×3 k-mesh): 8 s (bands at 22 k-points) and 17 s (bands at 51 k-points) on 16 vCPUs (AMD EPYC).", "r²SCAN+SOC single point with band energies (32 atoms, 3×3×3 k-mesh, bands at 10 k-points): 21 s on 16 vCPUs (AMD EPYC).", "Together these used 22 vCPU-minutes."]}}